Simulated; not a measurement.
{"formula": "Ba3CeNi2O8", "space_group": "P-3m1", "property": "band gap", "method": {"name": "HSE06, without phonons or spin–orbit coupling", "program": "dft", "known_error": "In our tests on 44 magnetic insulators of 3d metals, HSE06 missed the measured gap, mostly an edge of absorption, by 0.7 eV on average, and was usually too wide."}, "notes": ["Excitations within a partly filled d shell can absorb light far below this gap.", "The remaining notes are on the crystal's structure and ground state.", "r²SCAN+U can choose the wrong magnetic order, or give one to a crystal that really has none."], "values": {"band_gap_eV": 2.95, "gap_type": "indirect", "valence_top_at": "H", "conduction_bottom_at": "Γ", "least_direct_gap_eV": 3.12, "least_direct_gap_at": "Γ", "sizes_of_the_largest_moments_within_atomic_spheres_μB": {"Ni": 1.91, "O": 0.35}}, "structure": {"cell": {"a": 5.954, "c": 7.544}, "sites": [["Ba", "1a", 0, 0, 0], ["Ba", "2d", "1/3", "2/3", 0.3409], ["Ce", "1b", 0, 0, 0.5], ["Ni", "2d", "1/3", "2/3", 0.7901], ["O", "2d", "1/3", "2/3", 0.0208], ["O", "6i", 0.1703, 0.8297, 0.6798]], "relaxed_in": "r²SCAN+U (U = 1 eV on Ce and 2.4 eV on Ni)", "starting_structure": "a calculated one from the Alexandria database"}, "ground_state": {"method": "r²SCAN+U", "program": "dft", "energy_above_hull_meV_per_atom": 113, "band_gap_eV": 1.66, "magnetic_order": "antiferromagnetic"}, "run_times": {"this_property": ["HSE06 single point with band energies (14 atoms, 36 k-points, bands at 3 k-points, spin-polarised): 3.3 min on 16 vCPUs (Intel Xeon)."]}}